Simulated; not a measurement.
{"property": "capture of carriers at a defect's level", "host": "anatase TiO₂", "formula": "TiO2", "space_group": "I4_1/amd", "defect": "Zn on a site of Ti", "symbol": "Zn_Ti", "level": "(-1/-2)", "series": ["Capture at the levels of Zn_Ti in anatase TiO₂", "Capture at the (-1/-2) level of Zn_Ti in anatase TiO₂, alone and with a neighbouring defect", "Capture at the (-1/-2) level of defects on a site of Ti in anatase TiO₂", "Capture at the (-1/-2) level of Zn on a cation's site, in several hosts"], "method": "Every value is calculated by DFT, and not measured, in our plane-wave PAW DFT code. Each is under its method's name: the screened hybrid HSE06; DD-r²SCAN, which is r²SCAN with a share of 1/ε∞ = 0.166 of unscreened exact exchange; the middle-range hybrid HISS; or plain r²SCAN, whose gap is too narrow. The cell has 162 sites, on r²SCAN's lattice, with one mean-value k-point and smooth cutoffs centred on 510 eV (HSE06 and HISS) and 540 eV (DD-r²SCAN and r²SCAN). Each charge's start came from a search of many sites, shapes and spins in r²SCAN and HSE06. HSE06 relaxed those starts. To find two states that a downhill path joins, one charge's structure is then given the other charge and relaxed. Each method relaxed both states at those spins, and followed each along the line through the minima, with closed shells kept unpolarised. Lower electronic states were searched for at both minima's structures, and not at the other points. The points take a looser SCF tolerance than the default, which moved a test's energy by under 0.2 meV. Where the carrier leaves its orbital on the defect, the difference of the two curves is extended as a straight line. Levels have Kumagai and Oba's correction (Phys. Rev. B 89, 195205), and count from that method's own band edges. The ions beyond the cell are added, as a second vibration that a point charge displaces, to the relaxation energies, Huang–Rhys factors, light, barriers and cross-sections. Cross-sections follow Alkauskas, Yan and Van de Walle (Phys. Rev. B 90, 075202), on each method's anharmonic curves. All take HSE06's electron–phonon coupling with the bands within 26 meV of the edge, uncorrected for the cell's charge, and a point charge's Sommerfeld factor at HSE06's harmonic mean mass. That analysis is by our own code. There is no spin–orbit coupling, dispersion term, vibrational entropy or narrowing of the gap by vibrations.", "lab_check": {"result": "This kind missed most of the marks that were set before it was compared with measurements. Only its levels passed. The figures are HSE06's, mostly for Si, Ge and GaN, and no gate oxide or silicon nitride was checked.", "levels": "Passed in HSE06 and DD-r²SCAN, and missed in the other two. 55 of 57 were found, and missed by 0.13 eV on average (10% of the gap), and by up to 0.67. DD-r²SCAN's missed by 0.13, HISS's by 0.18 and r²SCAN's by 0.28. Differences within a host missed by 0.14 eV, which is 90% of their mean size, though those over 0.2 eV had the right sign in 93% of pairs. The only three in oxides (Ga₂O₃ and ZnO) were all about 0.4 eV too shallow (34 to 71% of their depth). HSE06's gaps of GaN and AlN are 8% too narrow, and the other hybrids' 5 to 16% too wide. Oxides' gaps may be further off.", "relaxation_energies": "Missed. 20 were too large by 0.17 eV on average (53% of the measured mean), as an offset and not a factor, and the other hybrids' were larger still. In GaN about 0.07 eV of that comes from how the measured ones are defined. Changes within a host were good to 28%, and those over 0.1 eV had the right sign in 96% of pairs. Ten phonon energies were 37% too low, largely as they leave out the ions beyond the cell.", "light": "Missed. All 16 energies were too low, by 0.45 eV on average (17%; DD-r²SCAN's missed by 12% and HISS's by 11%) and by up to 1.3 in ZnO, though changes over 0.2 eV within a host all had the right sign. Ten widths in GaN were within 11% on average, but their order was unreliable.", "cross_sections": "Missed badly. 30 of 44 got a value. The 16 that release under three times their relaxation energy were off by a median factor of 10, and by up to 10⁵. The other 14 were off by a median factor of about 6,000, and by up to 10¹⁰ or more, nearly all too low, as were all 7 at attractive centres.", "barriers": "Missed. The cross-sections' own had a value for only 11, which missed by 0.02 eV on average, or as much as their size. Of the 16 classical barriers on the curves, 8 were under 0.1 eV, and the rest were 0.12 to 2.3 eV. So a high barrier or a small cross-section here doesn't show that the real capture is slow."}, "known_error": "A random sample, of 69 levels of 25 defects, was repeated in HSE06 in a cell about twice as large, at one k-point. In gaps over 2 eV the levels moved by 0.3% of the gap on average, the relaxation energies by 1.5% of their mean and the barriers by 5% of theirs. In narrower gaps those were 1.3%, 7% and 27%, the last mostly in a few cases. Cross-sections typically moved under twofold, but at worst by over 10⁵ (in Ge). By the later, fuller set of those repeats, about one in nine distances between the minima, and one in seven Huang–Rhys factors, moved by 10% or more. Searching 26 crossings in all coordinates changed their barriers by about 20% of their mean, and lowered 5 by over 0.1 eV. In a small cell, VASP's HSE06 repeated 172 sums of the two relaxation energies to 0.3% of their mean in the wider gaps, and to 0.5% in the narrower. In one more it ended in another electronic state, and was 55% higher. A barrier that rests on an extended curve is rough. Searching 47 defects again, with three times the random moves, found a state that was over 0.1 eV lower at 5 of their 154 stable charges (3%), all in oxides.", "definitions": "Q is the mass-weighted distance along the straight line from the higher charge's minimum (x = 0) to the lower's (x = 1). A charge's relaxation energy is its energy at the other's structure above its own minimum. Its phonon energy is from the cell's curvature along Q about that minimum, and its Huang–Rhys factor counts the phonons in its relaxation. A barrier on the curves is the least classical energy at which the two states meet, with the carrier at its band's edge. Tunnelling or a crossing off the line can make a real activation energy far lower, and a repulsive centre's field adds to it. Marcus's is (released − λ)²/4λ, for the mean relaxation energy λ, where the two are within twofold. A capture is inverted if it releases more than the final charge's relaxation energy. Light's energies are vertical ones, between the level and that band's edge. They're given where they lie in the gap and both charges keep the carrier on the defect, and don't show that it glows. A width is at half height, for a Gaussian. It takes one vibration along the line for all those in the cell, and so is narrower than they would give wherever soft and stiff ones both take part. A cross-section is for direct capture by many phonons alone, into one final structure, and is the coefficient over √(3kT/m), with the density-of-states mass. It leaves out capture through excited or hydrogen-like states, other vibrations, Auger capture and light, so a real one can be far larger. The carrier is taken to be in its band, though many oxides trap holes by themselves. A host's atom between the sites, with an empty site beside it, has sometimes just swung aside by about 1 Å, with its bonds whole. A small v is a vacancy.", "notes_with_values_in_HSE06_unless_they_name_another_method": ["In this host HSE06 traps a hole with no defect, about 0.51 eV from its band's edge. So a defect binds one only by as much as its level is deeper than that.", "Some of these results are doubtful; see the notes after them."], "band_gap_eV": {"HSE06": 3.68, "DD-r²SCAN": 3.97, "HISS": 4.47, "r²SCAN": 2.52}, "level_above_valence_band_eV": {"HSE06": 1.03, "DD-r²SCAN": 1.23, "HISS": 1.64, "r²SCAN": 0.3}, "distance_between_the_minima_u½Å": {"HSE06": 2.68, "DD-r²SCAN": 2.65, "HISS": 2.76, "r²SCAN": 2.33}, "longest_move_of_an_atom_Å": {"HSE06": 0.22, "DD-r²SCAN": 0.22, "HISS": 0.24, "r²SCAN": 0.18}, "part_of_each_relaxation_energy_from_ions_beyond_the_cell_eV": 0.24, "states": [{"charge": -1, "net_spin_μB": 1, "structure_in_HSE06": "One Zn lies on a 6-fold site of Ti, with 6 O at 2.01 to 2.21 Å.", "relaxation_is_a_rough_one_from_an_extended_curve_in": "HSE06, DD-r²SCAN and r²SCAN", "relaxation_energy_eV": {"HSE06": 1.3, "DD-r²SCAN": 1.34, "HISS": 1.64, "r²SCAN": 0.9}, "phonon_energy_meV": {"HSE06": 38, "DD-r²SCAN": 38, "HISS": 40, "r²SCAN": 35}, "Huang_Rhys_factor": {"HSE06": 31.0, "DD-r²SCAN": 31.0, "HISS": 37.0, "r²SCAN": 21.0}}, {"charge": -2, "net_spin_μB": 0, "structure_in_HSE06": "One Zn lies on a 6-fold site of Ti, with 6 O at 2.02 to 2.17 Å.", "relaxation_energy_eV": {"HSE06": 1.56, "DD-r²SCAN": 1.57, "HISS": 1.74, "r²SCAN": 1.26}, "phonon_energy_meV": {"HSE06": 44, "DD-r²SCAN": 44, "HISS": 45, "r²SCAN": 43}, "Huang_Rhys_factor": {"HSE06": 33.0, "DD-r²SCAN": 33.0, "HISS": 36.0, "r²SCAN": 26.0}}], "electron_capture": {"reaction": "Zn_Ti(-1) + e⁻ → Zn_Ti(-2)", "centre": "repulsive", "energy_released_eV": {"HSE06": 2.64, "DD-r²SCAN": 2.74, "HISS": 2.82, "r²SCAN": 2.22}, "Marcus's_barrier_eV": {"HSE06": 0.26, "DD-r²SCAN": 0.29, "HISS": 0.19, "r²SCAN": 0.3}, "emitted_light_eV": {"HSE06": 1.08, "DD-r²SCAN": 1.18, "HISS": 1.08, "r²SCAN": 0.96}, "its_width_at_0_K_eV": {"HSE06": 0.62, "DD-r²SCAN": 0.63, "HISS": 0.65, "r²SCAN": 0.6}, "absorbed_light_that_frees_the_carrier_eV": {"HISS": 4.46}, "doubts_on_the_cross_section": "The coupling along the line is very weak, as it is where symmetry forbids it, so other vibrations, or a band just past the edge, may carry the capture.", "direct_multiphonon_cross_section_at_300_K_cm²": {"HSE06": 2.3e-21, "DD-r²SCAN": 1e-21, "HISS": 2.8e-21, "r²SCAN": 4.7e-21}, "its_range_among_the_hybrids_in_decades": 0.4, "in_HSE06": {"coupling_eV_per_u½Å": 0.0014, "coupling_taken_at": "Zn_Ti(-1)", "Sommerfeld_factor_at_300_K": 0.28, "coefficient_at_300_K_cm³_per_s": 2.9e-14, "cross_section_cm²": {"150 K": 5.5e-22, "450 K": 7.1e-21}, "its_activation_energy_near_300_K_eV": 0.07}}, "hole_capture": {"reaction": "Zn_Ti(-2) + h⁺ → Zn_Ti(-1)", "centre": "attractive", "energy_released_eV": {"HSE06": 1.03, "DD-r²SCAN": 1.23, "HISS": 1.64, "r²SCAN": 0.3}, "barrier_rests_on_an_extended_curve_in": "HSE06, DD-r²SCAN and r²SCAN", "barrier_on_the_curves_eV": {"HSE06": 0.02, "DD-r²SCAN": 0.0, "HISS": 0.0}, "Marcus's_barrier_eV": {"HSE06": 0.03, "DD-r²SCAN": 0.01, "HISS": 0.0, "r²SCAN": 0.14}, "absorbed_light_that_frees_the_carrier_eV": {"HSE06": 2.59, "DD-r²SCAN": 2.79, "HISS": 3.38, "r²SCAN": 1.56}, "doubts_on_the_cross_section": "A value over 2.9e-14 cm² passes what s-wave scattering allows at 300 K, so it only shows that the capture is very fast.", "direct_multiphonon_cross_section_at_300_K_cm²": {"HSE06": 5.4e-14, "DD-r²SCAN": 8.4e-14, "HISS": 9.8e-14, "r²SCAN": 1.4e-15}, "its_range_among_the_hybrids_in_decades": 0.3, "in_HSE06": {"coupling_eV_per_u½Å": 0.025, "coupling_taken_at": "Zn_Ti(-1)", "Sommerfeld_factor_at_300_K": 8.1, "coefficient_at_300_K_cm³_per_s": 5.2e-07, "cross_section_cm²": {"150 K": 1.1e-13, "450 K": 3.5e-14}, "its_activation_energy_near_300_K_eV": -0.03}}, "agreement_between_methods": {"the_level_lies": {"in the gap's lower half": "HSE06, DD-r²SCAN, HISS and r²SCAN"}, "the_lower_barrier_on_the_curves_is": {"the hole's": "HSE06, DD-r²SCAN, HISS and r²SCAN"}, "the_electron's_capture_is": {"inverted": "HSE06, DD-r²SCAN, HISS and r²SCAN"}, "the_hole's_capture_is": {"not inverted": "HSE06, DD-r²SCAN and r²SCAN", "inverted": "HISS"}, "range_of_λ_among_the_hybrids_as_percent_of_its_mean": 17}, "atoms_in_HSE06": {"orbital_that_takes_the_carrier": "By Löwdin's projections at x = 0.5 and one k-point, which can make like atoms differ, it has 68% on O6 (mostly p), and 2% on the half of the atoms that is furthest from the defect.", "bonds_and_near_distances_that_change_most_Å_from_-1_to_-2": ["Ti2–O6 2.070 → 1.850", "O6–Ti1 2.070 → 1.859", "O11–Ti2 1.836 → 2.015", "O12–Ti1 1.839 → 2.012", "Ti4–O17 1.887 → 1.969", "O18–Ti3 1.888 → 1.969"], "columns": "atom | place at x = 0, in Å from the defect's middle | move to x = 1, in Å | moments at x = 0 and 1, in μB | Bader charges likewise", "nearest_atoms": ["Zn1 | 0.00 0.00 0.00 | 0.00 0.00 -0.03 | 0.01 0.00 | 1.45 1.45", "O1 | -1.95 0.00 -0.50 | -0.01 0.00 -0.01 | 0.00 0.00 | -1.19 -1.19", "O2 | 1.95 0.00 -0.49 | 0.01 0.00 -0.02 | 0.00 0.00 | -1.19 -1.19", "O3 | 0.00 -1.99 0.49 | 0.00 0.02 -0.03 | 0.00 0.00 | -1.18 -1.19", "O4 | 0.00 1.99 0.49 | 0.00 -0.02 -0.04 | 0.00 0.00 | -1.18 -1.19", "O5 | 0.00 0.00 -2.18 | 0.00 0.00 -0.01 | 0.00 0.00 | -1.19 -1.19", "O6 | 0.00 0.00 2.21 | 0.00 0.00 -0.06 | 0.84 0.00 | -0.76 -1.19", "Ti1 | 0.00 -2.06 2.39 | -0.01 0.22 -0.02 | 0.00 0.00 | 2.43 2.44", "Ti2 | 0.00 2.06 2.39 | 0.00 -0.22 -0.02 | 0.00 0.00 | 2.43 2.44", "O7 | 1.87 -1.85 2.78 | 0.02 -0.06 0.02 | 0.04 0.00 | -1.23 -1.23", "O8 | -1.87 -1.85 2.79 | -0.02 -0.06 0.02 | 0.04 0.00 | -1.23 -1.23", "O9 | 1.87 1.86 2.79 | 0.02 0.06 0.02 | 0.03 0.00 | -1.23 -1.23", "O10 | -1.87 1.86 2.79 | -0.02 0.05 0.01 | 0.03 0.00 | -1.23 -1.23", "O11 | 0.00 3.86 2.01 | 0.00 -0.04 -0.03 | 0.00 0.00 | -1.22 -1.23", "O12 | 0.00 -3.86 2.01 | 0.00 0.04 -0.02 | 0.00 0.00 | -1.22 -1.23", "O13 | 0.00 -1.97 4.39 | 0.00 0.06 -0.01 | 0.00 0.00 | -1.23 -1.23", "O14 | 1.90 0.00 -4.43 | 0.01 0.00 -0.01 | 0.00 0.00 | -1.23 -1.23", "O15 | 0.00 1.98 4.40 | 0.00 -0.06 -0.01 | 0.00 0.00 | -1.23 -1.23", "O16 | -1.91 0.00 -4.43 | 0.00 0.00 0.00 | 0.00 0.00 | -1.23 -1.23", "Ti3 | 0.00 5.75 2.39 | 0.00 -0.10 -0.02 | 0.00 0.00 | 2.45 2.44", "Ti4 | 0.01 -5.75 2.38 | -0.01 0.10 -0.01 | 0.00 0.00 | 2.45 2.44", "O17 | -0.01 -7.59 1.96 | 0.00 0.02 0.00 | 0.00 0.00 | -1.23 -1.23", "O18 | -0.01 7.59 1.96 | 0.00 -0.02 -0.01 | 0.00 0.00 | -1.23 -1.23"]}, "curves_in_HSE06": {"columns": "x | Q in u½Å | the cell's energy in eV above its own minimum, of Zn_Ti(-1) | of Zn_Ti(-2). Brackets mark a point that the curve leaves out, as one charge's electrons are changing their state there or before it, and a dash one that wasn't obtained.", "points": ["-1.35 | -3.60 | 2.630 | 6.503", "-1.02 | -2.72 | 1.424 | 4.862", "-0.69 | -1.84 | 0.617 | 3.461", "-0.35 | -0.93 | 0.151 | 2.278", "0.00 | 0.00 | 0.000 | 1.318", "0.25 | 0.67 | 0.073 | 0.773", "0.50 | 1.34 | 0.285 | 0.361", "0.75 | 2.01 | 0.608 | 0.095", "1.00 | 2.68 | (0.915) | 0.000", "1.31 | 3.50 | (1.085) | 0.165", "1.58 | 4.22 | – | 0.627", "1.84 | 4.93 | – | 1.428", "2.10 | 5.63 | – | 2.632"]}, "host_crystal": {"primitive_cell_Å": ["-3.7775 0.0000 0.0000", "0.0000 -3.7775 0.0000", "1.8888 1.8888 4.7904"], "supercell_matrix": [[2, -1, 2], [1, -2, -2], [4, 1, 1]], "nearest_image_Å": 12.8, "means_over_directions_in_r²SCAN": {"optical_permittivity": 6.02, "static_permittivity": 47.8, "mean_longitudinal_optical_phonon_meV": 100}, "masses_of_one_band_and_valley_in_HSE06": {"electron": {"density_of_states": 0.86, "harmonic_mean": 0.61}, "hole": {"density_of_states": 1.5, "harmonic_mean": 1.4}}}, "notes_on_the_results": {"notes_with_values_in_HSE06_unless_they_name_another_method": ["Zn_Ti(-1) is never the lowest charge (a negative U), by at least 0.19 eV: 0 and -2 are equal at 1.22 eV from the valence band's edge."]}, "run_times": ["HSE06 relaxation and search for lower electronic states in our DFT code, 3 runs (162 atoms): 29 to 32 s each on one H100.", "HSE06 in our DFT code: both charges' relaxations, the points of both curves, and the searches for lower electronic states (162 atoms): 253 s on one H100.", "HSE06 relaxation of the perfect supercell, and band edges in the primitive cell, in our DFT code (162 atoms): 15 s on one H100.", "HSE06 electron–phonon couplings with the band edges in our DFT code (162 atoms): 189 s on one H100.", "DD-r²SCAN in our DFT code: both charges' relaxations, the points of both curves, and the searches for lower electronic states (162 atoms): 247 s on one H100.", "DD-r²SCAN relaxation of the perfect supercell, and band edges in the primitive cell, in our DFT code (162 atoms): 18 s on one H100.", "HISS in our DFT code: both charges' relaxations, the points of both curves, and the searches for lower electronic states (162 atoms): 285 s on one H100.", "HISS relaxation of the perfect supercell, and band edges in the primitive cell, in our DFT code (162 atoms): 43 s on one H100.", "r²SCAN in our DFT code: both charges' relaxations, the points of both curves, and the searches for lower electronic states (162 atoms): 878 s on 32 vCPUs (Intel Xeon 6975P-C).", "r²SCAN relaxation of the perfect supercell, and band edges in the primitive cell, in our DFT code (162 atoms): 27 s on 32 vCPUs (AMD EPYC 9755)."]}